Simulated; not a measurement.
{"formula": "C6H5Cl2NaO4S", "space_group": "P2_1/c", "property": "point defect", "of": {"defect": "F on O's site", "site": ["O", "4e", 0.05, 0.0706, 0.8373]}, "method": {"name": "r²SCAN+rVV10 supercell at one k-point, searched from several starting structures in PBEsol, corrected for its size, and set against HSE06's band edges", "program": "VASP 6.6.1, with our DFT code for the band edges and the permittivity, and pydefect 0.10.1 for the correction"}, "notes": ["Charges from +1 to −1 were calculated, in a supercell of 152 atoms whose images lie 10.8 Å apart. There, at one mean-value k-point, away from Γ, VASP relaxed 14 defect structures with PBEsol, and then, with r²SCAN+rVV10, the best at each charge that the defect held. A relaxation stops, often at its first step in the second functional, once it is predicted to gain under 4 meV more in the first or 8 meV in the second, and that gain is counted. One that runs out of steps may have up to 50 meV left. The size correction (after Kumagai and Oba) uses a static permittivity of 3.1 to 4.1 by axis. Of three sites it is on the one that is lowest at a charge of +1, by 0.76 and 0.78 eV in PBEsol. Its other charges were started only there, and on another site its levels may differ. Of the four sites that O has, only three were calculated.", "Only the nearest neighbours are listed, so longer bonds may be left out.", "The remaining notes are on the crystal's structure and ground state.", "The gap in r²SCAN+rVV10 is typically 20 to 30% too narrow, by our tests."], "caution": "Some of these results are doubtful; see the notes after them.", "values": {"stable_charges": null, "transition_levels": null, "formation_energy_with_fermi_level_at_valence_band_top_eV": null, "formation_energy_with_fermi_level_in_mid_gap_eV": null}, "structure": {"cell": {"a": 16.934, "b": 5.42, "c": 10.642, "beta": 105.64}, "sites": [["Na", "4e", 0.0805, 0.1006, 0.2156], ["H", "4e", 0.0661, 0.1537, 0.9218], ["H", "4e", 0.0855, 0.5738, 0.3496], ["H", "4e", 0.2603, 0.6681, 0.7503], ["H", "4e", 0.408, 0.1355, 0.1158], ["H", "4e", 0.4781, 0.1091, 0.8074], ["C", "4e", 0.2534, 0.5332, 0.1156], ["C", "4e", 0.2933, 0.6824, 0.2198], ["C", "4e", 0.296, 0.162, 0.5784], ["C", "4e", 0.3739, 0.6306, 0.2869], ["C", "4e", 0.3766, 0.2117, 0.6466], ["C", "4e", 0.4159, 0.0665, 0.7522], ["O", "4e", 0.05, 0.0706, 0.8373], ["O", "4e", 0.1058, 0.1395, 0.5616], ["O", "4e", 0.1258, 0.6996, 0.6058], ["O", "4e", 0.1395, 0.63, 0.9012], ["S", "4e", 0.1472, 0.5872, 0.04], ["Cl", "4e", 0.2518, 0.1516, 0.9469], ["Cl", "4e", 0.4213, 0.6908, 0.9216]], "relaxed_in": "r²SCAN+rVV10", "starting_structure": "a measured one from the Crystallography Open Database"}, "ground_state": {"method": "r²SCAN+rVV10", "program": "our DFT code", "energy_above_hull_meV_per_atom": 225, "magnetic_order": "none"}, "notes_on_the_results": {"notes": ["The band edges are HSE06's, by our DFT code, 4.8 eV apart. Aligned by the mean electrostatic potential, HSE06's valence-band top lies 0.43 eV below r²SCAN+rVV10's, and its conduction-band bottom 0.38 eV above r²SCAN+rVV10's, whose gap is 3.99 eV with the supercell's settings. Unless it is said below, a deep level stays put while those edges move, so its depth changes by that edge's shift.", "The defect's levels aren't settled, since at a charge of −1 a run didn't finish or didn't settle.", "The study goes on without counting those runs of the defect, so none of the numbers below is settled. As the Fermi level rises through the gap, the defect's charge goes from +1 to −1. (+1/−1) isn't settled: at a charge of 0, no state was found that holds its electron, but with a calculated band mass of 6.6 free-electron masses that would be bound too tightly for a hydrogen-like model. Whatever that state's energy, the charges +1 and −1 cross 3.17 eV above the valence-band top and 1.62 eV below the conduction-band bottom, so the donor level is at least that deep. The charge of −1 may not be stable at all, since the state at a charge of 0 may lie lower.", "At a charge of +1, it has 2 H at 1.27 to 1.30 Å, where O had 2 H at 0.98 Å, and lies 0.3 Å off the site. At a charge of −1, it has 1 H at 1.46 Å, where O had 2 H at 0.98 Å (of which 2 H are now 2.39 to 2.75 Å away), and lies 1.6 Å off the site, and one H atom has moved 1.5 Å off its site.", "Formation energy, not settled: 1.33 eV with the Fermi level in mid-gap (−1.06 eV at the valence-band top and 0.49 eV at the conduction-band bottom), with chemical potentials, counted from the elements at 0 K, of −2.94 eV for F and −2.08 eV for O, in equilibrium with elemental C, solid CO₂ from the Materials Project, solid (H₃O)Cl from the Materials Project, solid (H₃O)Cl·2H₂O from the Materials Project and solid (H₃O)F from the Materials Project. By these energies the crystal can't form from Cl₂, H₂ and O₂ at 1000 K and 1 bar (−1.20 eV for Cl, −0.71 eV for H and −1.10 eV for O), so, of the growths that its competing phases allow, the one that needs the least of those gases is taken, whether or not it is the best. Where the energy is below zero, the defect would form until it had moved the Fermi level. These energies put the crystal 225 meV per atom above its competing phases of other formulas, so it is taken as level with them, which narrows the chemical potentials' range or fixes them.", "At a charge of −1 at least one starting structure didn't settle, or rearranged the whole cell, and is left out.", "These further numbers aren't settled. By r²SCAN+rVV10's own states, at +1, 0 and −1, (+1/0) lies 1.25 eV inside the conduction band. A carrier in a wide orbital is counted from its band edge there, and moves with it from r²SCAN to HSE06. The energy of so spread a hole depends on the cell. At its one k-point, the perfect crystal's highest filled level lies 0.01 eV below the valence-band top."], "on_the_method": {"known_error": "Twenty donors' levels were 0.15 eV from measured ones on average, but the seven deeper than 0.1 eV were 0.4 off and the worst 1.4; formation energies were 0.5 eV off for Schottky and Frenkel pairs, nearly all in halides, and a like calculation of neutral oxygen vacancies was 0.8 eV off."}}, "run_times": {"this_property": ["Our DFT code, r²SCAN single point, 2 runs (76 atoms): 11 s (15 k-points) and 25 s (48 k-points) on 16 vCPUs (AMD EPYC).", "Our DFT code, r²SCAN single point with band energies, 7 runs (76 atoms): from 18 s (15 k-points, bands at 18 k-points) to 39 s (15 k-points, bands at 48 k-points) on 16 vCPUs (AMD EPYC), summing to 3.2 min.", "Our DFT code, HSE06 single point with band energies (76 atoms, 8 k-points, bands at 1 k-point): 4.8 min on 32 vCPUs (AMD EPYC).", "Our DFT code, r²SCAN DFPT Γ-point phonons, permittivity and Born charges with their ground state (76 atoms, 15 k-points, further k-points of its own for the field's response): 4.4 min on 16 vCPUs (AMD EPYC).", "pydefect, finite-size charge corrections, 11 runs: 2 to 3 s each on 4 vCPUs, summing to 28 s.", "Its runs, timed or not, include those on the perfect crystal, and any on an element, but not those behind its hull of competing phases."]}}